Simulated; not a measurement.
{"formula": "BaLaAgSe2S", "space_group": "Cmcm", "property": "point defect", "of": {"defect": "Se on S's site"}, "method": {"name": "r²SCAN+rVV10 supercell at one k-point, searched from several starting structures in PBEsol, corrected for its size, and set against HSE06's band edges", "program": "VASP 6.6.1, with our DFT code for the band edges and the permittivity, and pydefect 0.10.1 for the correction"}, "notes": ["Charges from +2 to −2 were calculated, in a supercell of 48 atoms whose images lie 9.6 Å apart. There, at one mean-value k-point, away from Γ, VASP relaxed 15 defect structures with PBEsol, and then, with r²SCAN+rVV10, the best at each charge that the defect held. A relaxation stops, often at its first step in the second functional, once it is predicted to gain under 4 meV more in the first or 8 meV in the second, and that gain is counted. One that runs out of steps may have up to 50 meV left. The size correction (after Kumagai and Oba) uses a static permittivity of 12.4 to 15.5 by axis.", "An electron that might trap itself beside it wasn't sought. Only the nearest neighbours are listed, so longer bonds may be left out.", "The remaining notes are on the crystal's structure and ground state.", "r²SCAN+rVV10 puts Cu's and Ag's filled d levels too high, so such a compound's gap is typically 0.6 to 1.1 eV too narrow, and can close."], "caution": "Some of these results are doubtful; see the notes after them.", "values": {"host_band_gap_eV": 2.31, "stable_charges": [0], "transition_levels": [], "formation_energy_with_fermi_level_at_valence_band_top_eV": {"0": -0.02}, "formation_energy_with_fermi_level_in_mid_gap_eV": -0.02, "growth_for_these_energies": {"favours_the_defect": "most", "chemical_potentials_from_elements_at_0_K_eV": {"Se": -0.08, "S": -0.33}, "in_equilibrium_with": ["solid BaLaAgSe₃ (structure by analogy)"]}, "opposite_growth": {"chemical_potentials_from_elements_at_0_K_eV": {"Se": -0.14, "S": -0.28}, "in_equilibrium_with": ["solid BaLaAgS₃ from OQMD"], "adds_to_formation_energy_eV": 0.12}}, "structure": {"cell": {"a": 4.343, "b": 14.02, "c": 10.804}, "sites": [["Ag", "4c", 0, 0.4732, 0.25], ["Ba", "4c", 0, 0.7399, 0.25], ["La", "4a", 0, 0, 0], ["Se", "8f", 0, 0.3567, 0.0588], ["S", "4c", 0, 0.0755, 0.25]], "relaxed_in": "r²SCAN+rVV10", "starting_structure": "a calculated one from the Open Quantum Materials Database"}, "ground_state": {"method": "r²SCAN+rVV10", "program": "our DFT code", "energy_above_hull_meV_per_atom": 0, "magnetic_order": "none"}, "notes_on_the_results": {"notes": ["Aligned by the mean electrostatic potential, HSE06's valence-band top lies 0.33 eV below r²SCAN+rVV10's, and its conduction-band bottom 0.12 eV above r²SCAN+rVV10's, whose gap is 1.86 eV with the supercell's settings. Unless it is said below, a deep level stays put while those edges move, so its depth changes by that edge's shift.", "The defect is neutral at every Fermi level, with no level in the gap.", "At a charge of 0, it has 2 Ag at 2.67 Å, 2 La at 2.98 Å and 2 Ba at 3.21 Å, where S had 2 Ag at 2.60 Å, 2 La at 2.90 Å and 2 Ba at 3.17 Å.", "Much of the conduction-band bottom lies on La, whose 4f levels r²SCAN+rVV10 misplaces, so the defect's levels are less sure than usual.", "When neutral it costs about nothing, so it mixes freely with the host."], "on_the_method": {"known_error": "This sort of defect wasn't checked systematically, but donors' levels deeper than 0.1 eV were 0.4 eV from measured ones on average, and anion vacancies' 0.6 eV; formation energies were 0.5 eV off for Schottky and Frenkel pairs, nearly all in halides, and a like calculation of neutral oxygen vacancies was 0.8 eV off."}}, "run_times": {"this_property": ["Our DFT code, r²SCAN single point, 2 runs (12 atoms): 12 s (48 k-points) and 18 s (144 k-points) on 4 vCPUs (AMD EPYC).", "Our DFT code, r²SCAN single point with band energies (12 atoms, 48 k-points, bands at 52 k-points): 10 s on 16 vCPUs (AMD EPYC).", "Our DFT code, r²SCAN single point with band energies, 2 runs (12 atoms, 48 k-points): 13 s (bands at 16 k-points) and 14 s (bands at 8 k-points) on 4 vCPUs (AMD EPYC).", "Our DFT code, HSE06 single point with band energies (12 atoms, 48 k-points, bands at 2 k-points): 4.6 min on 16 vCPUs (Intel Xeon).", "Our DFT code, r²SCAN single point with band energies (12 atoms, 81 k-points, bands at 4 k-points): 21 s on 4 vCPUs (Intel Xeon).", "Our DFT code, r²SCAN DFPT Γ-point phonons, permittivity and Born charges with their ground state (12 atoms, 48 k-points, further k-points of its own for the field's response): 55 s on 16 vCPUs (AMD EPYC).", "pydefect, finite-size charge corrections, 14 runs: 2 to 4 s each on 4 vCPUs (AMD EPYC), summing to 32 s.", "Its runs, timed or not, include those on the perfect crystal, and any on an element, but not those behind its hull of competing phases."]}}